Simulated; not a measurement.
{"formula": "Sr2MgNi16", "space_group": "R3m", "property": "plasma frequency and Fermi velocity", "method": {"name": "r²SCAN", "program": "The DFT code and BoltzTraP2 26.3.1", "known_error": "In our tests on 28 metals, its plasma frequencies missed the measured ones by 13% in the median and were mostly too high, most of all in the magnets Fe and FeSn, at 1.7 and 2.6 times the measured."}, "notes": ["BoltzTraP2 interpolated the bands from 5253 irreducible k-points. The sums over the Fermi surface are at 300 K, without spin–orbit coupling. The plasma frequency is Drude's, unscreened. All electrons are taken to have one mean free path λ, which isn't calculated. Correlations that make electrons heavier are left out.", "These are the figures of the magnetic order that is given, and can change much with that order.", "The remaining notes are on the crystal's structure and ground state.", "r²SCAN can give a metal moments that are too large, or that the real one lacks, and can choose the wrong order."], "values": {"plasma_frequency_eV": 2.95, "rms_fermi_velocity_1e5_m_per_s": 2.1, "resistivity_times_mean_free_path_1e-16_ohm_m2": 18.0, "lowest_plasma_frequency_eV": 2.86, "highest_plasma_frequency_eV": 2.99, "resistivity_times_mean_free_path_along_best_axis_1e-16_ohm_m2": 17.3, "resistivity_times_mean_free_path_along_worst_axis_1e-16_ohm_m2": 19.7, "spin_polarisation_of_current_percent": 69}, "structure": {"cell": {"a": 8.435, "c": 12.096}, "sites": [["Sr", "3a", 0, 0, 0], ["Sr", "3a", 0, 0, 0.305], ["Mg", "3a", 0, 0, 0.559], ["Ni", "3a", 0, 0, 0.7557], ["Ni", "9b", 0.1621, 0.8379, 0.8323], ["Ni", "9b", 0.1688, 0.8312, 0.1448], ["Ni", "9b", 0.1699, 0.8301, 0.4884], ["Ni", "18c", 0.0446, 0.3783, 0.3224]], "relaxed_in": "r²SCAN", "starting_structure": "a calculated one from the Alexandria database"}, "ground_state": {"method": "r²SCAN", "program": "dft", "energy_above_hull_meV_per_atom": 41, "magnetic_order": "ferromagnetic"}, "notes_on_the_results": {"notes": ["The plasma frequency is 2.99 eV in the ab plane and 2.86 along c, with a root mean square of 2.95.", "The resistivity times λ is 17.3 × 10⁻¹⁶ Ω m² in the ab plane and 19.7 along c, with a harmonic mean of 18.0.", "The mean plasma frequency is 2.71 eV for the majority spin and 1.16 eV for the minority spin, which add in squares. In these sums the two spins have 0.14 and 0.85 states per eV and atom, with root-mean-square velocities of 5.11 and 0.90 × 10⁵ m/s. With one relaxation time, the current's spin polarisation is 69%, in favour of the majority spin."]}, "run_times": {"this_property": ["r²SCAN single point with band energies, 48 runs (19 atoms, 400 k-points, spin-polarised): from 66 s (bands at 224 k-points) to 5.5 min (bands at 236 k-points) on 16 vCPUs, summing to 2.6 h.", "BoltzTraP2, band interpolation and Boltzmann transport, 5 runs (19 atoms): from 8 s (25 bands, 50 irreducible k-points) to 34 s (26 bands, 2,128 irreducible k-points) on 4 vCPUs (AMD EPYC), summing to 73 s.", "BoltzTraP2, band interpolation and Boltzmann transport (19 atoms, 26 bands, 5,253 irreducible k-points): 2.0 min on 32 vCPUs (Intel Xeon).", "Together these used 43 vCPU-hours."]}}